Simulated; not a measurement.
{"formula": "ScNb6Sn5", "space_group": "R-3m", "property": "optical response and colour of a metal", "method": {"name": "r²SCAN", "program": "dft", "known_error": "In our tests on 21 metals, its reflectance near 633 nm missed the measured one by 4 percentage points in the median, but by 19 to 28 in copper, TiN and AuAl₂, and in an earlier test by 38 in VN."}, "notes": ["The spectrum is that of independent particles, without local fields or spin–orbit coupling. The free electrons' damping isn't calculated, but taken as 0.1 eV. The transitions between bands are smeared by 0.1 eV, and their lifetimes, which would smooth peaks and dips, are left out.", "A reflectance is a flat surface's at normal incidence, and the colour is that of its mirror reflection in daylight. They and ε are means over polarisations. The film is free-standing and has that mean ε, and the sunlight is AM1.5G. The sphere is far smaller than the wavelength, and a value for a range is a mean over photon energy.", "The lowest plasmon is taken as the first energy at which ε₁ rises through zero with an ε₂ under 2, or under 5 if that zero is sharp. The strongest peak of energy loss can lie far higher. Over 8 eV ε₁ often grazes zero, so the plasmon can be many eV wide, and another zero could have counted. Its energy hasn't been tested against measurement."], "structure": {"cell": {"a": 5.787, "c": 51.2}, "sites": [["Sc", "6c", 0, 0, 0.0899], ["Nb", "18h", 0.1617, 0.8383, 0.4739], ["Nb", "18h", 0.1663, 0.8337, 0.2863], ["Sn", "6c", 0, 0, 0.0314], ["Sn", "6c", 0, 0, 0.1464], ["Sn", "6c", 0, 0, 0.2397], ["Sn", "6c", 0, 0, 0.3333], ["Sn", "6c", 0, 0, 0.4264]], "relaxed_in": "r²SCAN", "starting_structure": "a guess, made by putting other elements into another crystal's structure, and relaxing or resizing it with learned potentials"}, "values": {"unscreened_plasma_energy_of_free_electrons_eV": 1.88, "least_unscreened_plasma_energy_over_polarisations_eV": 1.11, "polarisation_of_plasmon_and_onset": "across c", "lowest_plasmon_eV": 17.5, "interband_onset_eV": null, "reflectance_percent": {"450 nm": 48, "550 nm": 49, "633 nm": 51, "650 nm": 52}, "permittivity_at_633_nm": {"ε1": 3.0, "ε2": 19}, "interband_ε2": {"0.5 eV": 73, "0.75 eV": 51, "1 eV": 41, "1.25 eV": 31, "1.5 eV": 27, "2 eV": 19, "3 eV": 17, "5 eV": 14}, "colour_CIELAB": {"L*": 75, "a*": 1, "b*": 1, "C*": 1}, "sunlight_absorbed_by_an_opaque_piece_percent": 45, "daylight_through_a_10_nm_film_percent": 24, "width_of_hyperbolic_range_eV": 0.0, "absorption_of_a_small_sphere_in_water_um2_per_um3": {"400 to 700 nm": 12, "700 to 1350 nm": 4.8}, "mean_interband_ε2_from_800_to_2500_nm": 42}, "ground_state": {"method": "r²SCAN", "program": "dft", "energy_above_hull_meV_per_atom": 0, "magnetic_order": "none"}, "notes_on_the_results": {"notes": ["The free electrons' plasma energy is 1.88 eV (2.2 across c and 1.1 along c). The plasmon is given for light polarised across c, where the crystal conducts best. That polarisation's ε₁ first rises through zero at 0.33 eV, but with an ε₂ of 98 that is too damped to count as a plasmon. The lowest zero that is sharp, or has little loss, is the plasmon at 17.50 eV.", "For light polarised across c, the ε₂ of the transitions between bands is already over 1 at 0.3 eV, the lowest energy that is looked at, so no onset is given. A clear window, in which it stays under 1 just above the plasmon, is looked for only where the plasmon lies under 5 eV.", "At 633 nm, depending on the polarisation, it reflects 50% across c and 54% along c, a contrast of 4 points.", "The absorption of a small sphere of it in water has no strong, clear peak between 0.5 and 5 eV, but rises to 36 μm² per μm³ by 5 eV. The sphere's plasmon needs ε₁ near −3.5 and a small ε₂.", "From 4.52 eV to 5.02 eV, ε₁ is negative for one polarisation and positive for another, and that is the widest of several such stretches. But to count as hyperbolic it has to be larger in size than ε₂ in both, and no such range is 0.05 eV wide. Within that stretch it comes nearest at 4.94 eV, where ε is 0.86 + 15i across c and −0.60 + 12i along c."]}, "run_times": {"this_property": ["r²SCAN single point with independent-particle optics (24 atoms, 128 k-points, 371 bands, k·p interpolation between the k-points): 1.9 min on 16 vCPUs (Intel Xeon)."]}}